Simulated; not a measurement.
{"formula": "MgZr2", "space_group": "Cmcm", "property": "orbital make-up of the electronic states", "method": {"name": "r²SCAN, with Löwdin's projections of the states", "program": "our DFT code", "known_error": "In our tests on 61 crystals, our DFT code and VASP agreed within 0.05 eV on a centre and 1 point on a share nine times in ten, but another choice of orbitals often changes a share by 10 to 60% of itself, and typically moves a centre by 0.1 eV, or by 0.3 for an early metal's d and 0.7 for a metal's p."}, "notes": ["Our DFT code projects the states on free atoms' orbitals, made orthogonal by Löwdin's method, and our own script averages over energy, so counts and shares are approximate.", "A shell's centre is the mean energy of the middle 80% of its filled states, over all its element's atoms, and its marks are the means around their 10% and 90% points. Its count includes its share of the bonds, so a formally empty shell has one too.", "Energies are from the Fermi level, and states are counted down to −17 eV. A shell may have gaps between its marks, so its centre is a mean and needn't be a level. Weight in a distant band can pull a mark far out, and the centre too.", "Densities of states are of both spins, and are converged to about 5%, except beside narrow peaks and in dips. Those at the Fermi level are averaged over about 0.1 eV, so beside a steep edge they take in its tail.", "The rest of the states lies in shells that aren't named, such as most elements' outer s, or in no orbital, as between the atoms. Most metals' empty p shells aren't projected on, so their neighbours' counts and shares take in part of that weight."], "caution": "The crystal's structure or ground state is in some doubt; see the notes after the results.", "structure": {"cell": {"a": 3.137, "b": 16.846, "c": 5.239}, "sites": [["Mg", "4c", 0, 0.0505, 0.25], ["Zr", "4c", 0, 0.3809, 0.25], ["Zr", "4c", 0, 0.7208, 0.25]], "relaxed_in": "r²SCAN", "starting_structure": "a calculated one from the Open Quantum Materials Database"}, "values": {"filled_shells": {"Zr 4d": {"electrons_per_atom": 3.3, "centre_eV": -1.34, "lower_mark_eV": -2.7, "upper_mark_eV": -0.3}}, "states_at_the_fermi_level_per_eV_per_atom": 0.69, "mean_states_per_eV_per_atom_in_ranges_from_the_fermi_level": {"−1.5 to 0 eV": 1.0, "−0.3 to 0 eV": 0.86, "0 to 0.3 eV": 0.72, "0 to 1.5 eV": 1.01}, "shares_at_the_fermi_level_percent": {"Zr 4d": 79, "the rest": 21}, "states_at_the_fermi_level_per_eV_per_atom_of_its_element": {"Zr 4d": 0.82}}, "ground_state": {"method": "r²SCAN", "program": "our DFT code", "energy_above_hull_meV_per_atom": 41, "magnetic_order": "antiferromagnetic", "kind_of_order_is_decided_in_this_method": false}, "notes_on_the_results": {"notes": ["Within 1.5 eV of the Fermi level the density of states, per eV and atom and averaged over about 0.1 eV, is highest (1.35) at +0.90 eV. Within 1.5 eV of the Fermi level it is lowest (0.67) at +0.05 eV.", "The remaining notes are on the crystal's structure and ground state.", "Another structure of this formula, one built by analogy in space group I4/mmm, lies 28 meV per atom below the crystal.", "The magnetic order is undecided, since the lowest states are too close to rank with confidence. Only some starts reach its moments, and DFT often gives such a metal moments that the real one lacks, so this one's may not be real."]}, "run_times": {"this_property": ["Our DFT code, r²SCAN single point with density of states (6 atoms, 1,008 k-points, 5,733-point k-mesh for the density of states, spin-polarised): 3.9 min on 16 vCPUs (Intel Xeon)."]}}